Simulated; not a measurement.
{"step": "CH2CO* → CH2* + CO*", "face": "W(110)", "about": "Part of a network of reactions for the thermal atomic layer deposition of W on itself. The slab was cut from the crystal at rev-vdW-DF2's lattice (a = 3.172 Å), and is 6.7 Å thick, with its lowest 50% of atoms held. In rev-vdW-DF2's tests of this slab with Cl, CO and an adatom, a finer k-mesh than the energies' moved an energy of adsorption by up to 0.04 eV (2.1%), a wider cell (where the site was the same) by 0.010 eV (0.5%), and more held layers by 0.02 eV (0.8%), where the percentages are of those energies' mean size.", "method": "Plane-wave PAW DFT in our DFT code. rev-vdW-DF2 made the structures and vibrations, from starts that learned potentials proposed, and r²SCAN+rVV10, optB88-vdW and RPBE are single points on those structures. optB88-vdW is close kin to rev-vdW-DF2, so their agreement shows little, and RPBE has no dispersion, so it binds large fragments too weakly. A star marks what is adsorbed. Each fragment is alone in its cell on a clean face, where a film that grows is crowded and rough. Energies are electronic, with no zero-point energy unless they say so. The slab is W64, with its lowest 32 atoms held, in a cell of 1.14 nm² by 22.5 Å, with a dipole correction. Its k-mesh is 3×3 for structures and 3×3 for energies, which are extrapolated from a Gaussian smearing of 0.2 eV. Each energy had a search for lower electronic states. rev-vdW-DF2's also tested for a magnet, and the other methods have spin only where it found one. Wavenumbers are with the slab held still, so by the reduced mass the stretch of a bond to one of its atoms is too low, by up to about half where that atom is much the lighter. Reactants and products are each at their lowest found, and apart, from runs that aren't among those timed here. Free molecules and solids were relaxed in rev-vdW-DF2 too, in cells and meshes of their own, and each method has one cutoff for them and the slab. Atoms count as bonded within 1.22 times the sum of their covalent radii plus 0.1 Å, and hollows of different stacking aren't told apart.", "search": "The learned potential PET-MAD began 18 scans and 40 guesses with the bonds half made, and refined the lowest, which it also tried at 24 other places. Another learned potential climbed from 32 copies of the lowest tops. DFT tried 1 of the lowest paths, and a lower one may exist. Moves between sites and conformers are taken to be faster than the step. One calculator jumped between all these structures, which is the likely cause of any warning on its trajectory's energy.", "known_errors": ["Against 15 barriers of small molecules on Ru, Rh, Ir and NiAl, derived from measurements (three are those of functionals that match molecular beams, one of them RPBE), the mean absolute error was 0.41 eV (46% of the mean size) in rev-vdW-DF2, 0.50 (55%) in r²SCAN+rVV10, 0.35 (39%) in optB88-vdW and 0.16 (18%) in RPBE. On average rev-vdW-DF2 put the 7 from the gas 0.56 eV (77%) too low, the 5 splittings on the surface 0.29 eV (31%) too low and the 3 recombinations 0.28 eV (22%) too high. In rev-vdW-DF2, 29 differences between them of over 0.2 eV (0.87 on average) were 58% off, and 86% had the right sign. So rev-vdW-DF2 missed our pass mark (0.2 eV and 25%, with differences under 50% off and 85% right in sign). RPBE met it. Trends between faces are barely tested. No measured case had a halogen, a precursor or a large ligand, or was on Mo or a silicide.", "A random 162 steps were searched again on PET-MAD alone, about three times as hard and from another seed. In rev-vdW-DF2 its top was over 0.1 eV lower (about 14% of a typical barrier) in 24, and that much higher in 11. Only 10 of the lower ones were converged saddles that lead to the products, and those were at most 0.5 eV lower.", "As a test of the program alone, VASP made r²SCAN+rVV10 single points on the same structures for 1099 steps of smaller fragments without spin. Its barriers differed from our DFT code's by a mean 0.004 eV (0.6% of their mean size), and by at most 0.03."], "outcome": "The top is a saddle that was converged on DFT's forces, with a negative curvature along its mode. DFT relaxations from its two sides gave the structures before and after it. Those could stop at 0.05 eV/Å, so either may be a shelf and no true minimum.", "top_above_the_reactants_eV": {"rev-vdW-DF2": 0.72, "r²SCAN+rVV10": 0.67, "optB88-vdW": 0.8, "RPBE": 0.67, "range": "0.13 eV, 18% of their mean size (0.13 eV without RPBE)"}, "top_above_the_free_molecule_eV": {"rev-vdW-DF2": -2.27, "r²SCAN+rVV10": -2.64, "optB88-vdW": -2.12, "RPBE": -1.34, "range": "1.30 eV, 62% of their mean size (0.52 eV without RPBE)", "signs": "agree"}, "reaction_energy_eV": {"rev-vdW-DF2": -0.12, "r²SCAN+rVV10": -0.28, "optB88-vdW": -0.04, "RPBE": -0.22, "range": "0.24 eV, 145% of their mean size (0.24 eV without RPBE)", "signs": "agree"}, "rates": {"about": "By transition-state theory, at kT/h over the highest in free energy of the top and the two sides, with no tunnelling, diffusion or count of equivalent paths. Where two fragments meet, a constant is per site, and is to be multiplied by both coverages. The adsorbate's atoms vibrate harmonically on a rigid slab, with imaginary modes and those under 50 cm⁻¹ raised to that, which understates the entropy of what is loosely bound.", "°C": [200, 300, 400], "forward": {"rev-vdW-DF2_zero_point_change_to_the_top_eV": -0.09, "rev-vdW-DF2_prefactor_over_the_top_at_300_°C_per_s": "8.4e+12", "log10_rate_constant_per_s": {"rev-vdW-DF2": [6.1, 7.3, 8.2], "r²SCAN+rVV10": [6.7, 7.8, 8.6], "optB88-vdW": [5.2, 6.6, 7.6], "RPBE": [6.6, 7.8, 8.6], "range": [1.5, 1.2, 1.0], "range_without_RPBE": [1.5, 1.2, 1.0]}}, "backward": {"rev-vdW-DF2_zero_point_change_to_the_top_eV": 0.04, "rev-vdW-DF2_prefactor_over_the_top_at_300_°C_per_s": "1.6e+12", "log10_rate_constant_per_s": {"rev-vdW-DF2": [2.7, 4.4, 5.5], "r²SCAN+rVV10": [1.7, 3.5, 4.8], "optB88-vdW": [2.7, 4.4, 5.5], "RPBE": [2.3, 4.0, 5.2], "range": [1.0, 0.9, 0.7], "range_without_RPBE": [1.0, 0.9, 0.7]}}, "from_the_gas": {"about": "Of an ideal gas that is trapped at every collision, and then either leaves or takes this step, on 15 sites a nm².", "collisions_per_site_and_s_at_10_Pa": [12000.0, 11000.0, 10000.0], "log10_chance_per_collision": {"rev-vdW-DF2": [0.0, 0.0, 0.0], "r²SCAN+rVV10": [0.0, 0.0, 0.0], "optB88-vdW": [0.0, 0.0, 0.0], "RPBE": [0.0, 0.0, 0.0], "range": [0.0, 0.0, 0.0], "range_without_RPBE": [0.0, 0.0, 0.0]}}}, "in_rev-vdW-DF2": {"apart": {"CH2CO*": "C to 1 W; C to 3 W; O to 2 W", "CH2*": "C to 3 W; H to 1 W", "CO*": "C to 2 W; O to 1 W"}, "along_the_path": {"before": {"eV_against_the_top_on_the_structures_mesh": -0.45, "parting_C1–C4_Å": 1.47, "bonded": "C to 2 W; H to 1 W; C to 3 W; O to 1 W"}, "top": {"eV_against_the_top_on_the_structures_mesh": 0.0, "parting_C1–C4_Å": 1.86, "bonded": "C to 3 W; H to 1 W; C to 2 W; O to 1 W"}, "after": {"eV_against_the_top_on_the_structures_mesh": -0.7, "parting_C1–C4_Å": 3.2, "bonded": "C to 3 W (×2); H to 1 W; O to 1 W"}}, "at_the_top": {"bonds_to_the_slab_Å": {"C1–W(s)": [2.23, 2.33, 2.38], "H2–W(s)": [2.04], "C4–W(s)": [1.98, 2.29], "O5–W(s)": [2.27]}, "own_bonds_Å": {"C1–H2": 1.16, "C1–H3": 1.1, "C1–C4": 1.86, "C4–O5": 1.25}, "bader_charge_e": -1.36, "bader_charges_e": {"C1": -0.64, "H2": -0.01, "H3": 0.09, "C4": 0.31, "O5": -1.12}, "work_function_eV": {"clean": 5.02, "with_it": 4.92}, "d_band_centre_of_the_bonded_atoms_when_clean_eV": 0.0, "largest_move_of_a_slab_atom_Å": 0.15, "wavenumbers_cm-1": "331i 187 206 305 382 403 480 537 609 783 920 1410 1455 2357 2968", "structure_Å": "C1 0.00 0.00 1.62; H2 -1.00 -0.48 1.95; H3 0.59 -0.10 2.54; C4 -0.78 1.69 1.67; O5 -1.86 1.79 2.29; W(s) 0.41 1.77 0.09; W(s) 1.33 -0.85 0.05; W(s) -1.44 -0.86 0.00; W(s) -2.44 1.81 0.09"}}, "notes": ["No barrier was sought between the gas and its adsorbed state."], "run_times": ["a search for a fragment's poses with the learned potential PET-MAD (69 atoms): 246 s on 16 vCPUs (AMD EPYC).", "a search for a step's saddles with the learned potential PET-MAD (69 atoms): 303 s on 16 vCPUs (AMD EPYC).", "rev-vdW-DF2 search for a saddle and its ends in our DFT code, with the learned potential PET-MAD choosing the steps (69 atoms): 887 s on 16 vCPUs (AMD EPYC).", "rev-vdW-DF2 relaxation of a slab in our DFT code (64 atoms): 78 s on 16 vCPUs (Intel Xeon).", "rev-vdW-DF2 single point on a slab in our DFT code, with a search for lower electronic states, 3 runs (64 to 69 atoms): 35 to 337 s each on 16 vCPUs (AMD EPYC).", "r²SCAN+rVV10 single point on a slab in our DFT code, with a search for lower electronic states, 2 runs (64 to 69 atoms): 196 to 225 s each on 16 vCPUs (Intel Xeon).", "optB88-vdW single point on a slab in our DFT code, with a search for lower electronic states, 2 runs (64 to 69 atoms): 58 to 75 s each on 16 vCPUs (AMD EPYC).", "RPBE single point on a slab in our DFT code, with a search for lower electronic states, 2 runs (64 to 69 atoms): 36 to 44 s each on 16 vCPUs (AMD EPYC).", "searches for saddles and their ends with a learned potential, and not DFT (69 atoms): 20 s on one shared H100.", "rev-vdW-DF2 force constants of an adsorbate by finite differences in our DFT code (69 atoms): 1,596 s on 16 vCPUs (Intel Xeon)."]}